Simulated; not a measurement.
{"formula": "Rh2InSi", "space_group": "Cmcm", "property": "optical response and colour of a metal", "method": {"name": "r²SCAN", "program": "dft", "known_error": "In our tests on 21 metals, its reflectance near 633 nm missed the measured one by 4 percentage points in the median, but by 19 to 28 in copper, TiN and AuAl₂, and in an earlier test by 38 in VN."}, "notes": ["The spectrum is that of independent particles, without local fields or spin–orbit coupling. The free electrons' damping isn't calculated, but taken as 0.1 eV. The transitions between bands are smeared by 0.1 eV, and their lifetimes, which would smooth peaks and dips, are left out.", "A reflectance is a flat surface's at normal incidence, and the colour is that of its mirror reflection in daylight. They and ε are means over polarisations. The film is free-standing and has that mean ε, and the sunlight is AM1.5G. The sphere is far smaller than the wavelength, and a value for a range is a mean over photon energy.", "The lowest plasmon is taken as the first energy at which ε₁ rises through zero with an ε₂ under 2, or under 5 if that zero is sharp. The strongest peak of energy loss can lie far higher. Over 8 eV ε₁ often grazes zero, so the plasmon can be many eV wide, and another zero could have counted. Its energy hasn't been tested against measurement."], "values": {"unscreened_plasma_energy_of_free_electrons_eV": 4.51, "least_unscreened_plasma_energy_over_polarisations_eV": 3.19, "polarisation_of_plasmon_and_onset": "along c", "lowest_plasmon_eV": 18.89, "interband_onset_eV": null, "reflectance_percent": {"450 nm": 37, "550 nm": 43, "633 nm": 47, "650 nm": 48}, "permittivity_at_633_nm": {"ε1": 0.35, "ε2": 16}, "interband_ε2": {"0.5 eV": 43, "0.75 eV": 31, "1 eV": 28, "1.25 eV": 18, "1.5 eV": 15, "2 eV": 15, "3 eV": 8.9, "5 eV": 8.6}, "colour_CIELAB": {"L*": 72, "a*": 1, "b*": 7, "C*": 7}, "sunlight_absorbed_by_an_opaque_piece_percent": 48, "daylight_through_a_10_nm_film_percent": 35, "width_of_hyperbolic_range_eV": 0.0, "absorption_of_a_small_sphere_in_water_um2_per_um3": {"400 to 700 nm": 17, "700 to 1350 nm": 8.0}, "mean_interband_ε2_from_800_to_2500_nm": 26}, "structure": {"cell": {"a": 3.045, "b": 11.299, "c": 7.002}, "sites": [["Rh", "8f", 0, 0.1402, 0.0334], ["In", "4c", 0, 0.4773, 0.25], ["Si", "4c", 0, 0.74, 0.25]], "relaxed_in": "r²SCAN", "starting_structure": "a calculated one from the Alexandria database"}, "ground_state": {"method": "r²SCAN", "program": "dft", "energy_above_hull_meV_per_atom": 41, "magnetic_order": "none"}, "notes_on_the_results": {"notes": ["The free electrons' plasma energy is 4.51 eV (4.7 along a, 3.2 along b and 5.4 along c). The plasmon is given for light polarised along c, where the crystal conducts best. That polarisation's ε₁ first rises through zero at 1.44 eV, but with an ε₂ of 21 that is too damped to count as a plasmon. The lowest zero that is sharp, or has little loss, is the plasmon at 18.89 eV.", "Up to 8 eV, the mean ε₂ of the transitions between bands has a local peak of 11 at 6.1 eV. For light polarised along c, the ε₂ of the transitions between bands is already over 1 at 0.3 eV, the lowest energy that is looked at, so no onset is given. A clear window, in which it stays under 1 just above the plasmon, is looked for only where the plasmon lies under 5 eV.", "At 633 nm, by axis, ε is 3.4 + 9.3i along a, −1.5 + 10i along b and −0.88 + 27i along c. Depending on the polarisation, it reflects 36% along a, 46% along b and 59% along c, a contrast of 23 points.", "The absorption of a small sphere of it in water has no strong, clear peak between 0.5 and 5 eV, but rises to 37 μm² per μm³ by 5 eV. The sphere's plasmon needs ε₁ near −3.5 and a small ε₂.", "From 1.44 eV to 2.87 eV, ε₁ is negative for one polarisation and positive for another, and that is the widest of several such stretches. But to count as hyperbolic it has to be larger in size than ε₂ in both, and no such range is 0.05 eV wide. Within that stretch it comes nearest at 2.28 eV, where ε is 4.9 + 8.5i along a, 2.2 + 8.3i along b and −7.2 + 17i along c.", "The remaining notes are on the crystal's structure and ground state.", "Another structure of this formula, one from Alexandria in space group Pmmn, lies 24 meV per atom below the crystal."]}, "run_times": {"this_property": ["r²SCAN single point with independent-particle optics (8 atoms, 540 k-points, 270-point k-mesh for the optics, 110 bands, k·p interpolation between the k-points): 60 s on 4 vCPUs (AMD EPYC)."]}}